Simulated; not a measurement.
{"formula": "ScTi6Sn4", "space_group": "R-3m", "property": "Mössbauer parameters", "of": {"nucleus": "119Sn"}, "method": {"name": "r²SCAN", "program": "dft", "known_error": "In our tests its isomer shifts missed 27 measured ones by 0.12 mm/s on average, and its splittings were typically a quarter off, and too large for tin(II)."}, "notes": ["The parameters are for atoms at rest. Velocities are for the γ ray of 23.87 keV. The splitting has the sign of eQVzz, for the excited level's tabulated quadrupole moment Q of −132 mb (Stone, IAEA, INDC(NDS)-0833, 2021). A site's number counts its element's sites in the structure's order.", "The hyperfine field rests on the calculated magnetic order, leaves out its orbital and dipolar parts, and isn't given as a value. At Sb in Pd₂MnSb it was 15% too large (Phys. Rev. C 13, OSTI 7362589).", "The isomer shift is against CaSnO₃ or SnO₂, from the density at the nucleus by a straight line that is fitted to the measured shifts of 27 sites. How well it ranks similar crystals hasn't been tested.", "Spin–orbit coupling is left out, which can move the gradients at and beside Sn. In our tests it moved some heavy elements' by next to nothing, and Bi's in Bi₂Se₃ by over half.", "The gradients are those of the magnetic state, whose order, uneven filling of the orbitals or slight distortion can give a site a gradient or an asymmetry that the structure's symmetry forbids.", "The remaining notes are on the crystal's structure and ground state.", "r²SCAN can give a metal moments that are too large, or that the real one lacks, and can choose the wrong order."], "caution": "The crystal's structure or ground state is in some doubt; see the notes after the results.", "values": {"sites": {"Sn1": {"isomer_shift_mm_per_s": 1.62, "quadrupole_splitting_mm_per_s": 0.16, "Vzz_1e21_V_per_m2": -1.96, "asymmetry": 0, "Vzz_axis": "along c (towards a neighbouring Sc)", "contact_hyperfine_field_T": null}, "Sn2": {"isomer_shift_mm_per_s": 1.79, "quadrupole_splitting_mm_per_s": 1.72, "Vzz_1e21_V_per_m2": -20.7, "asymmetry": 0, "Vzz_axis": "along c", "contact_hyperfine_field_T": null}}, "mean_isomer_shift_mm_per_s": 1.7}, "structure": {"cell": {"a": 5.772, "c": 22.576}, "sites": [["Sc", "3a", 0, 0, 0], ["Ti", "18h", 0.1618, 0.8382, 0.4384], ["Sn", "6c", 0, 0, 0.1257], ["Sn", "6c", 0, 0, 0.3321]], "relaxed_in": "r²SCAN", "starting_structure": "a calculated one from the Open Quantum Materials Database"}, "ground_state": {"method": "r²SCAN", "program": "dft", "energy_above_hull_meV_per_atom": 0, "magnetic_order": "ferromagnetic", "kind_of_order_is_decided_in_this_method": false}, "notes_on_the_results": {"notes": ["At Sn1 the calculation gives a contact hyperfine field of −33.1 T, counted as positive along the crystal's net spin moment.", "At Sn2 the calculation gives a contact hyperfine field of −27.1 T, counted as positive along the crystal's net spin moment.", "By Löwdin's projections, Sn1's valence shell holds 1.39 s and 3.45 p electrons, of which the p orbital along the axis of Vzz holds 1.16 electrons, and the two across it 1.15 each on average; Sn2's valence shell holds 1.44 s and 3.22 p electrons, of which the p orbital along the axis of Vzz holds 1.21 electrons, and the two across it 1.00 each on average. These counts move charge from anions to cations, so they compare only between sites with like neighbours, and to about 0.03 electron. In our tests such counts followed large changes of a gradient, but not always those of about 10%. In a few test crystals an s electron was worth about +3.6 mm/s of shift, and a p electron −0.4.", "The remaining notes are on the crystal's structure and ground state.", "The magnetic order is undecided, since the lowest states are too close to rank with confidence."]}, "run_times": {"this_property": ["r²SCAN single point with electric field gradients, 2 runs (11 atoms, spin-polarised): 26 s (500 k-points) and 48 s (1,323 k-points) on 16 vCPUs (AMD EPYC).", "r²SCAN single point (11 atoms, 784 k-points, spin-polarised): 45 s on 16 vCPUs (AMD EPYC).", "Together these used 32 vCPU-minutes."]}}